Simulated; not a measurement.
{"formula": "BaGa4AmO8", "space_group": "Imm2", "property": "magnetic ground state among collinear orders", "method": {"name": "r²SCAN", "program": "dft", "known_error": "On compounds of Ce, Yb and the actinides in our tests, it told rightly whether a magnet has a net moment or is an antiferromagnet in 29 of 41, and gave moments to 30 of 43 that have no magnetic order."}, "notes": ["The moments are spins alone, and a site's is that within a sphere whose radius is about 0.4 of its atom's shortest bond.", "The values with spin–orbit coupling rest on a further run, with no atom moved and the spins started along c. All the others leave it out.", "Nearly all the compounds of Am from which the hull is built are copies of like elements' compounds, so a missing competing phase is likelier than usual.", "A partly filled 5f shell has several states in r²SCAN, and a calculation can end in one that is up to 0.1 eV per atom above the lowest, with another gap and another ranking of the magnetic orders. In our tests against measurement, r²SCAN bound trivalent americium too weakly, by about 0.8 eV for each Am atom, and tetravalent by 0.4. So it can make americium divalent where it really isn't.", "The moments on americium are the spins alone, without the orbital moment. In trivalent americium, the usual kind, the orbital moment cancels the spin, so americium may really have no moment.", "r²SCAN can give a metal moments that are too large, or that the real one lacks, and can choose the wrong order."], "caution": "Some of these results are doubtful; see the notes after them.", "values": {"magnetic_order": "antiferromagnetic", "kind_of_order_is_decided_in_this_method": false, "net_moment_μB_per_formula_unit": 0.0, "site_moments_μB": {"Am": [6.15, -6.15]}, "with_spin_orbit": {"sizes_of_spin_moments_μB": {"Am": 5.92}}, "without_it_on_the_same_k_points": {"sizes_of_spin_moments_μB": {"Am": 6.14}}, "list_of_orders": [{"order": "parallel spins", "energy_meV_per_magnetic_atom": 0}, {"order": "the ground state's order (spins opposed in all of the Am–Am pairs at 5.25 Å and half at 6.80 Å)", "energy_meV_per_magnetic_atom": 1.4}, {"order": "spins opposed in none of the Am–Am pairs at 5.25 Å and half at 6.80 Å", "energy_meV_per_magnetic_atom": 1.5}, {"order": "spins opposed in none of the Am–Am pairs at 5.25 Å and all at 6.80 Å", "energy_meV_per_magnetic_atom": 1.9}]}, "structure": {"cell": {"a": 8.43, "b": 9.284, "c": 5.246}, "sites": [["Ba", "2a", 0, 0, 0], ["Ga", "8e", 0.2073, 0.3331, 0.0406], ["Am", "2b", 0, 0.5, 0.5643], ["O", "4c", 0.2001, 0, 0.4205], ["O", "4d", 0, 0.3233, 0.9264], ["O", "8e", 0.2125, 0.3326, 0.3931]], "relaxed_in": "r²SCAN", "starting_structure": "a guess, made by putting other elements into another crystal's structure, with its cell estimated from like compounds, by learned potentials and a fit to DFT's volumes"}, "ground_state": {"method": "r²SCAN", "program": "dft", "energy_above_hull_meV_per_atom": 50}, "notes_on_the_results": {"notes": ["By their coarse meshes of k-points, the list's energies can be several meV off.", "The magnetic order is undecided, since the lowest states are too close to rank with confidence. One of them has a net moment of 6.9 μB per formula unit, and the values are for another. Spins are opposed in all of the Am–Am pairs at 5.25 Å and in half at 6.80 Å. The spins form alternating (101) layers, 4.5 Å apart.", "This is the lowest state found from four collinear starts. The list's distances and energies, per Am, are from rougher runs with fewer k-points, on the structure relaxed from parallel spins. With the full k-points, and relaxed only where that promised a gain, this state lies 1.1 meV per Am below parallel spins. Relaxing this order promised next to no gain, so its structure is the one to which the parallel start relaxed.", "r²SCAN puts the filled 5f levels of americium too high and the empty ones too low, which can close a gap. Such salts are usually insulators, so the real crystal may well have a gap.", "Spin–orbit coupling takes the ground state's density of states at the Fermi level from 0.24 to 0.17 per eV per atom."]}}